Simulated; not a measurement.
{"formula": "Sm2O3", "space_group": "C2/m", "property": "an insulator's quasiparticle gap, as photoemission measures it", "method": {"name": "G₀W₀, starting from the crystal as relaxed in r²SCAN", "program": "dft", "settings": {"start": "PBE"}, "as_run": ["G₀W₀ from PBE, by the DFT code, on the structure that r²SCAN relaxed in the DFT code, with the screening's full dependence on frequency and without spin–orbit coupling or phonons."], "by_quantity": ["band gap, least direct gap: G₀W₀ from PBE"], "in_general": "One step of many-body perturbation theory corrects a starting functional's band edges for screened exchange and correlation. Excitons, phonons and spin–orbit coupling, which usually lower absorption edges, are left out. Started from r²SCAN it averaged 0.1 eV above 24 simple solids' measured gaps, and started from HSE06 0.3, scattering by 0.2. From r²SCAN, shallow filled d levels left gaps too narrow, by 1.4 eV in CuCl and 0.5 in ZnO, probably partly because our basis is incomplete. The DFT code calculates the quasiparticle levels. Our own scripts extrapolate them in plane waves and k-points, interpolate the corrections onto the crystal's denser bands, and for heavy atoms may estimate spin–orbit coupling from its effect in r²SCAN.", "caveats": ["One step of GW depends on its start. From PBE it usually leaves gaps too narrow, most with shallow filled d levels, or where it more than doubles PBE's gap.", "Our PAW files hold the 4f electrons of Sm in the core, as those of a trivalent ion, so its 4f moments and levels are left out unless a method treats that shell by name."]}, "notes": ["G₀W₀ from PBE, by the DFT code, on the structure that r²SCAN relaxed in the DFT code, with the screening's full dependence on frequency and without spin–orbit coupling or phonons.", "The 4f electrons of Sm are held in the core, so this is the gap between the other bands, and any 4f level inside it is missed. There is no harder PAW file with that core, so every run has the usual one for Sm."], "structure": {"cell": {"a": 14.233, "b": 3.614, "c": 8.856, "beta": 99.92}, "sites": [["Sm", "4i", 0.1348, 0, 0.4879], ["Sm", "4i", 0.1904, 0, 0.1377], ["Sm", "4i", 0.4663, 0, 0.188], ["O", "2a", 0, 0, 0], ["O", "4i", 0.027, 0, 0.6558], ["O", "4i", 0.2963, 0, 0.3744], ["O", "4i", 0.3248, 0, 0.0279], ["O", "4i", 0.3712, 0, 0.7155]], "relaxed_in": "r²SCAN", "starting_structure": "a measured one from the Crystallography Open Database"}, "values": {"band_gap_by_G₀W₀_from_PBE_in_eV": 5.66, "least_direct_gap_by_G₀W₀_from_PBE_in_eV": 5.82, "excess_of_the_least_direct_gap_over_the_band_gap_by_G₀W₀_from_PBE_in_eV": 0.16}, "notes_on_the_results": {"notes": ["Band gap by G₀W₀: 5.66 eV, indirect, from Γ to the zone-boundary point k = (1, 0, 0). The least direct gap is 5.82 eV, at the zone-boundary point k = (1, 0, 0). Here k is in the reciprocal axes of the conventional cell.", "In PBE, G₀W₀'s two edge states lie 3.81 eV apart. With bare exact exchange in place of PBE's exchange and correlation they would lie 13.6 eV apart, so screening takes back 7.9 eV. The quasiparticles' weights Z are 0.75 at the top and 0.82 at the bottom.", "Convergence: 24 k-points, with the screening and the empty bands cut off at 100 eV, give an unconverged 5.22 eV. Extrapolating the mesh, from 12 and 24 points, changes that by 0.00 eV. Extrapolating the basis, by runs with harder PAW files and cutoffs of up to 260 eV on a coarser mesh, and by a remainder that is fitted to higher cutoffs in small cells, changes it by +0.44 eV. The numerical error is about ±0.09 eV, mostly from the basis."], "on_the_method": {"caveats": ["The numerical error is about ±0.09 eV, mostly from the basis."], "uncertainty_of_the_calculation": {"band gap": "0.09 eV"}}}, "run_times": {"this_calculation": ["G₀W₀@PBE quasiparticle energies with their ground state, 4 runs (15 atoms): from 71 s (3 k-points, 569 bands, 100 eV screening cutoff) to 5.0 min (3 k-points, 1,140 bands, 165 eV screening cutoff) on 4 vCPUs, summing to 12 min.", "G₀W₀@PBE quasiparticle energies with their ground state, 2 runs (15 atoms): 3.8 min (3 k-points, 2,196 bands, 260 eV screening cutoff) and 4.9 min (24 k-points, 569 bands, 100 eV screening cutoff) on 16 vCPUs (AMD EPYC).", "r²SCAN single point with band energies (15 atoms, 60 k-points, bands at 6 k-points): 9 s on 4 vCPUs (AMD EPYC).", "Together these used 3.1 vCPU-hours."]}}